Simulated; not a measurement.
{"formula": "KCd(NO2)3", "space_group": "R3", "property": "band gap under pressure", "method": {"name": "r²SCAN, from cells of slightly less and more volume with the shape and atoms relaxed, at 0 K", "program": "dft", "known_error": "In our tests of r²SCAN on nine mostly stiff crystals without moments, the gap's dE/d ln V was on average 1.0 eV from the measured one and its dE/dP 7 meV per GPa, though a soft crystal's error per GPa can be many times that."}, "notes": ["The remaining notes are on the crystal's structure and ground state.", "The gap in r²SCAN is typically 20 to 30% too narrow, by our tests."], "caution": "The crystal's structure or ground state is in some doubt; see the notes after the results.", "structure": {"cell": {"a": 7.589, "c": 9.032}, "sites": [["K", "3a", 0, 0, 0], ["Cd", "3a", 0, 0, 0.4726], ["N", "9b", 0.1676, 0.3882, 0.317], ["O", "9b", -0.0004, 0.2331, 0.289], ["O", "9b", 0.1146, 0.7385, 0.4253]], "relaxed_in": "r²SCAN", "starting_structure": "a measured one from the Crystallography Open Database"}, "values": {"gap_slope_with_pressure_meV_per_GPa": -50.4, "gap_slope_with_log_volume_eV": 1.78, "least_direct_gap_slope_with_log_volume_eV": 1.77, "hydrostatic_bulk_modulus_GPa": 35.3}, "ground_state": {"method": "r²SCAN", "program": "dft", "energy_above_hull_meV_per_atom": 112, "band_gap_eV": 2.68, "magnetic_order": "none"}, "notes_on_the_results": {"notes": ["With 2% less and more volume (steps of 0.02 in ln V), and the shape and atoms relaxed, the pressure changes by +0.74 and −0.67 GPa, which is a bulk modulus of 35.3 GPa. Each 1% of volume changes a by 0.31% and c by 0.39%.", "The r²SCAN gap changes by −36 meV when squeezed and by +35 meV when stretched, so dE/d ln V is 1.78 eV and dE/dP is −50.4 meV per GPa.", "The gap stays direct, so the least direct gap has nearly the same slope.", "The remaining notes are on the crystal's structure and ground state.", "Learned potentials relaxed some other structures of this formula and put them higher, and DFT didn't calculate them, so one may still be lower."]}, "run_times": {"this_property": ["r²SCAN relaxation in a fixed cell, 7 runs (11 atoms, 250 k-points): from 9 s (4 steps) to 17 s (7 steps) on 16 vCPUs (AMD EPYC), summing to 84 s.", "r²SCAN single point with band energies, 3 runs (11 atoms, 54 k-points, bands at 27 k-points): 6 to 10 s each on 4 vCPUs (AMD EPYC), summing to 26 s.", "Together these used 24 vCPU-minutes."]}}